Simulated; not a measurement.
{"formula": "Sc3C4", "space_group": "P4/mnc", "property": "vacancy", "of": {"defect": "Sc vacancy", "site": ["Sc", "16i", 0.1, 0.7127, 0.1434], "charge": 0}, "method": {"name": "r²SCAN supercell, relaxed in a fixed cell", "program": "dft", "known_error": "In 25 pure metals the vacancy's energy was 0.3 eV from the measured one on average and up to 1.1 eV off; no alloy or metallic compound was checked, and of magnetic compounds only two oxides, whose O vacancies were 0.3 and 0.9 eV too high."}, "notes": ["It is in a supercell of 140 atoms that repeats every 10.6 Å.", "In the compound the chemical potential of Sc is at most its element's, and wherever it is lower, the vacancy costs less by as much.", "An element's sites are numbered in the order in which the structure lists them."], "values": {"formation_energy_with_its_atom_put_in_its_element_eV": 5.01, "the_same_with_no_atom_moved_eV": 6.14, "element_as": "hcp Sc (space group P6_3/mmc, ferromagnetic in r²SCAN, unlike the real metal; the moments lower that metal by about 40 meV per Sc atom)", "change_of_net_moment_muB": 0.0}, "structure": {"cell": {"a": 7.502, "c": 15.034}, "sites": [["Sc", "2a", 0, 0, 0], ["Sc", "4e", 0, 0, 0.3123], ["Sc", "8h", 0.1985, 0.4032, 0], ["Sc", "16i", 0.1, 0.7127, 0.1434], ["C", "4e", 0, 0, 0.1569], ["C", "4e", 0, 0, 0.4574], ["C", "8g", 0.3502, 0.8502, 0.25], ["C", "8h", 0.1063, 0.6966, 0], ["C", "16i", 0.0975, 0.3071, 0.3322]], "relaxed_in": "r²SCAN", "starting_structure": "a calculated one from the Materials Project"}, "ground_state": {"method": "r²SCAN", "program": "dft", "energy_above_hull_meV_per_atom": 0, "magnetic_order": "none"}, "notes_on_the_results": {"notes": ["Of the sites that DFT relaxed, the cheapest is Sc4.", "Relaxing moves the nearest atoms: 6 C by up to 0.18 Å outwards.", "A learned potential (PET-OMat) gave DFT its first guesses. It also pushed the atoms around this vacancy to look for other minima, and the lowest that it reached in that way led DFT to a higher form. Two further starting structures for DFT had two opposite C inside the vacancy as a dimer, which published calculations find lowest in rock-salt carbides of Ti, Zr, Hf and V, though not of Nb or Ta (Smirnova et al., arXiv:2310.04841). Those gave no lower form. Also relaxed: Sc4 from a pushed guess, 0.19 eV higher (its largest move is C's 2.65 Å and its shortest new contact is C–C at 1.30 Å); Sc3, 1.11 eV higher (its largest move is C's 0.34 Å); Sc1 from a starting structure with a dimer, 2.29 eV higher (its largest move is C's 2.48 Å and its shortest new contact is C–C at 1.52 Å); Sc1 from a starting structure with a dimer, 2.70 eV higher; Sc1 from its first guess, 3.03 eV higher. Part of that comparison is only on the relaxation's coarser k-points. A further site was relaxed only with that potential, which puts Sc2 higher, though it can misrank them."]}, "run_times": {"this_property": ["Choice of a supercell: 2 s on 16 vCPUs (AMD EPYC).", "The learned potential PET-OMat, relaxations of a supercell with a vacancy (139 atoms, 4 defect positions): 2.5 min on 16 vCPUs (AMD EPYC).", "r²SCAN relaxation in a fixed cell, 9 runs (8 k-points): from 82 s (139 atoms, 7 steps) to 5.2 min (139 atoms, spin-polarised, 8 steps) on 16 vCPUs (AMD EPYC), summing to 21 min.", "r²SCAN single point, 19 runs: from 37 s (139 atoms, 8 k-points) to 15 min (139 atoms, 96 k-points) on 16 vCPUs (AMD EPYC), summing to 50 min.", "r²SCAN single point (70 atoms, 16 k-points): 32 s on 4 vCPUs (AMD EPYC).", "r²SCAN single point (139 atoms, 96 k-points, spin-polarised): 17 min on 32 vCPUs (Intel Xeon).", "Together these used 29 vCPU-hours.", "Its runs, timed or not, include those on the perfect crystal, but not any shared ones behind its element's energy."]}}